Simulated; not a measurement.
{"series": "Capture at the (-2/-3) level of F_O in α-Al₂O₃, alone and with a neighbouring defect", "what_changes": "the neighbour", "about": "These values are gathered from the members' own records, and the series may have further members that aren't given here. A pair of members is compared in the methods that have both. The methods disagree on it if two put it in opposite orders, each by more than any stated margin, and it's otherwise too close to tell if one is within that margin. Signs are counted likewise. A percentage is null where the mean size is within the margin. Agreement between methods doesn't show that they're right.", "quantities": [{"quantity": "the level above the valence band, in eV", "methods_and_checks": ["DFT, in supercells of 120 to 224 sites, with the screened hybrid HSE06, r²SCAN with 1/ε∞ of exact exchange (DD-r²SCAN), the middle-range hybrid HISS and plain r²SCAN. Each has its own band edges and its own curves, along the line between the two charges' minima. A small v is a vacancy. HSE06's levels passed their lab check, missing 55 measured ones, mostly in Si, Ge and GaN, by 0.13 eV on average (10% of the gap), while HISS's and r²SCAN's failed it. HSE06's differences within a host missed by 0.14 eV, nearly their own mean size, its only three in oxides were about 0.4 eV too shallow, and no gate oxide or silicon nitride was checked."], "members": [{"member": "C_O–F_O", "note": "-2 is never the stable charge if another defect of the same atoms counts at -1. Its own record has further notes. In C_O–F_O(-3), F has left its site.", "HSE06": 7.05, "DD-r²SCAN": 8.32, "HISS": 7.84, "r²SCAN": 6.37}, {"member": "F_O–Ge_Al", "note": "-2 is never the stable charge. Its own record has further notes. In F_O–Ge_Al(-2), F has left its site. In F_O–Ge_Al(-3), F has left its site. In F_O–Ge_Al(-3), Ge has left its site.", "HSE06": 7.31, "DD-r²SCAN": 8.24, "HISS": 7.94, "r²SCAN": 6.46}], "agreement": {"margin": 0.03, "all methods": {"on_each_member's_sign": {"agree": 2, "disagree": 0}, "on_each_pair's_order": {"agree": 0, "disagree": 1}}, "DD-r²SCAN against HSE06": {"on_each_member's_sign": {"agree": 2, "disagree": 0}, "on_each_pair's_order": {"agree": 0, "disagree": 1}, "mean_difference": 1.1, "mean_absolute_difference_as_percent_of_the_mean_size": 15.3, "mean_absolute_difference_in_changes_between_members_as_percent_of_their_mean_size": 130.8}, "HISS against HSE06": {"on_each_member's_sign": {"agree": 2, "disagree": 0}, "on_each_pair's_order": {"agree": 1, "disagree": 0}, "mean_difference": 0.71, "mean_absolute_difference_as_percent_of_the_mean_size": 9.9, "mean_absolute_difference_in_changes_between_members_as_percent_of_their_mean_size": 61.5}, "r²SCAN against HSE06": {"on_each_member's_sign": {"agree": 2, "disagree": 0}, "on_each_pair's_order": {"agree": 1, "disagree": 0}, "mean_difference": -0.765, "mean_absolute_difference_as_percent_of_the_mean_size": 10.7, "mean_absolute_difference_in_changes_between_members_as_percent_of_their_mean_size": 65.4}}}, {"quantity": "the mean of the two charges' relaxation energies, in eV", "methods_and_checks": ["DFT, in supercells of 120 to 224 sites, with the screened hybrid HSE06, r²SCAN with 1/ε∞ of exact exchange (DD-r²SCAN), the middle-range hybrid HISS and plain r²SCAN. Each has its own band edges and its own curves, along the line between the two charges' minima. A small v is a vacancy. These missed their lab check: 20 in HSE06, mostly in GaN, were too large by 0.17 eV on average (53% of their mean), as an offset and not a factor, though changes within a host were good to 28%."], "members": [{"member": "C_O–F_O", "note": "-2 is never the stable charge if another defect of the same atoms counts at -1. Its own record has further notes. In C_O–F_O(-3), F has left its site.", "HSE06": 1.96, "DD-r²SCAN": 2.12, "HISS": 2.16, "r²SCAN": 1.9}, {"member": "F_O–Ge_Al", "note": "-2 is never the stable charge. Its own record has further notes. In F_O–Ge_Al(-2), F has left its site. In F_O–Ge_Al(-3), F has left its site. In F_O–Ge_Al(-3), Ge has left its site. r²SCAN's rests on an extended curve.", "HSE06": 1.87, "DD-r²SCAN": 2.07, "HISS": 2.06, "r²SCAN": 1.87}], "agreement": {"margin": 0.03, "all methods": {"on_each_member's_sign": {"agree": 2, "disagree": 0}, "on_each_pair's_order": {"agree": 0, "disagree": 0, "too_close_to_tell": 1}}, "DD-r²SCAN against HSE06": {"on_each_member's_sign": {"agree": 2, "disagree": 0}, "on_each_pair's_order": {"agree": 1, "disagree": 0}, "mean_difference": 0.18, "mean_absolute_difference_as_percent_of_the_mean_size": 9.4, "mean_absolute_difference_in_changes_between_members_as_percent_of_their_mean_size": 44.4}, "HISS against HSE06": {"on_each_member's_sign": {"agree": 2, "disagree": 0}, "on_each_pair's_order": {"agree": 1, "disagree": 0}, "mean_difference": 0.195, "mean_absolute_difference_as_percent_of_the_mean_size": 10.2, "mean_absolute_difference_in_changes_between_members_as_percent_of_their_mean_size": 11.1}, "r²SCAN against HSE06": {"on_each_member's_sign": {"agree": 2, "disagree": 0}, "on_each_pair's_order": {"agree": 0, "disagree": 0, "too_close_to_tell": 1}, "mean_difference": -0.03, "mean_absolute_difference_as_percent_of_the_mean_size": 1.6, "mean_absolute_difference_in_changes_between_members_as_percent_of_their_mean_size": 66.7}}}, {"quantity": "the classical barrier to capturing an electron, in eV, where the level is in the gap and the curves give one under 2.5", "methods_and_checks": ["DFT, in supercells of 120 to 224 sites, with the screened hybrid HSE06, r²SCAN with 1/ε∞ of exact exchange (DD-r²SCAN), the middle-range hybrid HISS and plain r²SCAN. Each has its own band edges and its own curves, along the line between the two charges' minima. A small v is a vacancy. These missed their lab check: half of 16 in HSE06 were 0.12 to 2.3 eV where the measured activation energy is under 0.09, so a high one doesn't show that the real capture is slow."], "members": [{"member": "C_O–F_O", "note": "-2 is never the stable charge if another defect of the same atoms counts at -1. Its own record has further notes. In C_O–F_O(-3), F has left its site.", "DD-r²SCAN": 0.01, "HISS": 0.05}, {"member": "F_O–Ge_Al", "note": "-2 is never the stable charge. Its own record has further notes. In F_O–Ge_Al(-2), F has left its site. In F_O–Ge_Al(-3), F has left its site. In F_O–Ge_Al(-3), Ge has left its site. r²SCAN's rests on an extended curve.", "DD-r²SCAN": 0.0, "HISS": 0.05}]}]}